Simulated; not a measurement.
{"formula": "Co5Cr3O16", "space_group": "Cm", "property": "relaxed structure and formation energy", "method": {"name": "r²SCAN+U (U = 2.3 eV on Co and 1 eV on Cr)", "program": "dft", "known_error": "On oxides and halides with a U in our tests, it missed measured formation enthalpies by 0.03 eV per atom and volumes by 1% on average. Its competing phases and elements may have used any of our builds. Put on one zero, their energies agreed within 0.13 meV per atom in nine of ten, but about one magnetic run in fifty ended in another state."}, "notes": ["A learned potential took the relaxation's first steps, and DFT finished it. No distortion of lower symmetry was looked for, except any that an order of spins or orbitals brings, so the crystal may be unstable against one.", "The hull is built from a list of measured and predicted phases of these elements, in the same method. Most of those were relaxed by a learned potential and then loosely by DFT, which in a few left the potential's cell as it was.", "The energies of the metals with a U, and of O₂, F₂ and Cl₂, each have a shift that is fitted to measured formation enthalpies.", "A label such as Co1 counts that element's sites, in the structure's order.", "The formation energy is relative to Co's fitted energy, Cr's fitted energy and O₂'s fitted energy.", "r²SCAN+U can choose the wrong magnetic order, or give one to a crystal that really has none."], "caution": "Some of these results are doubtful; see the notes after them.", "structure": {"cell": {"a": 9.675, "b": 5.641, "c": 8.549, "beta": 90.34}, "sites": [["Co", "2a", 0, 0, 0], ["Co", "2a", 0.1613, 0, 0.271], ["Co", "2a", 0.4938, 0, 0.7688], ["Co", "4b", 0.4148, 0.2478, 0.4948], ["Cr", "2a", 0.6669, 0, 0.4946], ["Cr", "4b", 0.2494, 0.2525, 0.9918], ["O", "2a", 0.161, 0, 0.8832], ["O", "2a", 0.3028, 0, 0.1273], ["O", "2a", 0.3514, 0, 0.6196], ["O", "2a", 0.4985, 0, 0.3843], ["O", "2a", 0.655, 0, 0.8953], ["O", "2a", 0.8325, 0, 0.1088], ["O", "2a", 0.8305, 0, 0.6049], ["O", "2a", 0.9948, 0, 0.3931], ["O", "4b", 0.0676, 0.2859, 0.6268], ["O", "4b", 0.0897, 0.2188, 0.1293], ["O", "4b", 0.2441, 0.2476, 0.3926], ["O", "4b", 0.4088, 0.2453, 0.8889]], "relaxed_in": "r²SCAN+U (U = 2.3 eV on Co and 1 eV on Cr)", "before_relaxation": {"source": "a calculated one from the Materials Project", "space_group": "Cm", "cell": {"a": 9.909, "b": 5.761, "c": 8.611, "beta": 90}, "sites": [["Co", "2a", 0, 0, 0], ["Co", "2a", 0.1562, 0, 0.2737], ["Co", "2a", 0.4917, 0, 0.7683], ["Co", "4b", 0.4126, 0.2458, 0.4947], ["Cr", "2a", 0.6654, 0, 0.4874], ["Cr", "4b", 0.2473, 0.2519, 0.989], ["O", "2a", 0.1546, 0, 0.8812], ["O", "2a", 0.2984, 0, 0.1304], ["O", "2a", 0.3481, 0, 0.6254], ["O", "2a", 0.4874, 0, 0.3846], ["O", "2a", 0.6518, 0, 0.8954], ["O", "2a", 0.8357, 0, 0.1041], ["O", "2a", 0.8356, 0, 0.6029], ["O", "2a", 0.9952, 0, 0.3899], ["O", "4b", 0.0638, 0.2849, 0.6281], ["O", "4b", 0.0858, 0.2145, 0.1313], ["O", "4b", 0.2417, 0.2474, 0.392], ["O", "4b", 0.411, 0.2438, 0.889]]}}, "values": {"formation_energy_eV_per_atom": -1.227, "energy_above_hull_meV_per_atom": 218, "band_gap_eV": 0.0, "states_at_fermi_level_per_eV_per_atom": 0.14, "unenhanced_sommerfeld_coefficient_mJ_per_K2_per_mol_of_atoms": 0.34, "density_g_per_cm3": 5.03, "volume_Å3_per_atom": 9.72, "magnetic_order": "ferrimagnetic", "kind_of_order_is_decided_in_this_method": false, "net_moment_μB_per_formula_unit": 3.0, "dimensions_of_bonding": 3, "is_polar": true, "nearest_neighbours_Å": {"Cr–O": 1.78, "Co–O": 1.84}, "neighbours": {"Co1, Co2, Co3 and Co4": "6 O at 1.84 to 1.93 Å [CoO₆ octahedron, angles 81 to 99°]", "Cr1 and Cr2": "6 O at 1.78 to 1.96 Å [CrO₆ octahedron, angles 77 to 103°]", "O1, O2, O5 and O6": "1 Co at 1.84 to 1.89 Å and 2 Cr at 1.86 to 1.91 Å", "O3 and O8": "3 Co at 1.84 to 1.92 Å", "O4, O7, O9 and O10": "2 Co at 1.86 to 1.89 Å and 1 Cr at 1.84 to 1.96 Å", "O11 and O12": "1 Cr at 1.78 to 1.83 Å and 2 Co at 1.86 to 1.93 Å"}, "shortest_distances_of_other_pairs_Å": {"Co–Co": 2.79, "Co–Cr": 2.79, "Cr–Cr": 2.79}, "lowest_mixture_of_other_formulas": [{"formula": "CoCrO4", "space_group": "Cmcm", "share_of_atoms": 0.75, "formation_energy_eV_per_atom": -1.587, "structure_is_from": "the Materials Project"}, {"formula": "Co3O4", "space_group": "Fd-3m", "share_of_atoms": 0.194, "formation_energy_eV_per_atom": -1.309, "structure_is_from": "the Materials Project"}, {"formula": "O2", "share_of_atoms": 0.056}], "energy_above_that_mixture_meV_per_atom": 218}, "notes_on_the_results": {"notes": ["The states at the Fermi level are averaged over about 0.1 eV. Its bands overlap so little that this average may be what gives it most of them, so they and the Sommerfeld coefficient are only rough.", "Through its 6 O, each Co shares edges with 1 to 3 Co and 1 to 4 Cr, and corners with 2 to 4 Co (Co–O–Co 127 to 128°) and 0 to 4 Cr. Through its 6 O, Cr1 shares edges with 5 Co, and corners with 2 Co. Through its 6 O, Cr2 shares edges with 3 Co and 2 Cr, and corners with 2 Co.", "No other structure of this formula was found to lie lower.", "The magnetic order is undecided, since the runs disagree on how the lowest states rank.", "Occupations of the d shells' natural orbitals, out of 1 for each spin, with U = 2.3 eV on Co and 1 eV on Cr: Co1, majority 0.99 × 3, 0.66, 0.61 and minority 0.99 × 2, 0.38, 0.33, 0.14; Co2, majority 0.99 × 3, 0.35 × 2 and minority 0.96 × 2, 0.89, 0.38 × 2; Co3, majority 0.99 × 3, 0.34 × 2 and minority 0.97 × 2, 0.92, 0.37 × 2; Co4, majority 1.00, 0.99 × 2, 0.48, 0.45 and minority 0.98, 0.97, 0.50, 0.39, 0.38. Other sites are left out.", "The electrons with a U may settle in several states, and this is the lowest that a search found in this cell.", "It has no gap, as the valence and conduction bands overlap, by at least 0.09 eV.", "The crystal comes out as a metal with its U, which suits insulators: a U favours moments, and an order of charges or orbitals that would open a gap can be missed."]}, "run_times": {"relaxation_and_ground_state": ["The learned potential PET-OMat, first guess at the structure, which DFT may not use (24 atoms): 14 s on 4 vCPUs (AMD EPYC).", "r²SCAN+U single point, 66 runs: from 14 s (24 atoms, 120 k-points, light settings) to 6.6 min (48 atoms, 64 k-points, spin-polarised, light settings) on 16 vCPUs (AMD EPYC), summing to 1.7 h.", "r²SCAN+U single point, 7 runs (24 atoms, 24 k-points, spin-polarised, light settings): 20 to 35 s each on 4 vCPUs (AMD EPYC), summing to 3.4 min.", "r²SCAN+U search for the lowest filling of the orbitals, 3 runs (24 atoms, 16 k-points, spin-polarised, light settings): 46 s to 47 min each on 4 vCPUs (AMD EPYC), summing to 63 min.", "r²SCAN+U single point, 7 runs (spin-polarised): from 2.6 min (48 atoms, 60 k-points, light settings) to 8.1 min (24 atoms, 48 k-points) on 16 vCPUs (AMD EPYC), summing to 29 min.", "r²SCAN+U relaxation, 11 runs (spin-polarised): from 68 s (24 atoms, 180 k-points, 9 steps) to 53 min (48 atoms, 192 k-points, 30 steps) on 16 vCPUs (AMD EPYC), summing to 1.8 h.", "r²SCAN+U single point with band energies, 4 runs (24 atoms, 384 k-points, spin-polarised): from 60 s (bands at 15 k-points) to 2.5 min (bands at 296 k-points) on 16 vCPUs (AMD EPYC), summing to 6.2 min.", "Together these used 70 vCPU-hours."]}}